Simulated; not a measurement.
{"film": "amorphous Ga₂O₃", "defect": "two H in an oxygen vacancy", "method": "Plane-wave PAW DFT in VASP 6.6.1, with the potentials In_d, Ga_d_GW, Zn, O and H, at 450 eV, in a periodic amorphous cell of about 72 metal atoms, made self-consistent at the one k-point (¼, ¼, ¼). Each run begins with a rough one in PBEsol, which in a charged cell gives a BRMIX warning, as it starts from neutral atoms. Every run is a single point at a structure that r²SCAN relaxed in our DFT code, in a cell that a learned potential had quenched. A defect's structure is a minimum from a search about one site. It needn't be the lowest there, nor its charge the stable one. The cell has one defect for about 100 O, and a uniform background cancels any charge. Its O are matched to the perfect film's by the least movement, which also names any vacant site, and a distance from the defect is from the nearest of that site and its H. r²SCAN and LAK are meta-GGAs, and HSE06 is a screened hybrid. A quadrupole coupling, as NMR sees it, is C_Q = eQV_zz/h, where V_zz is the largest principal value in size of the electric field gradient at the nucleus, with the atoms at rest and no spin. η is that tensor's asymmetry, from 0 to 1, and near 1 the sign of C_Q means little. Q is 2.85783 for ²H, −25.58 for ¹⁷O, 772 for ¹¹⁵In, 107 for ⁷¹Ga and 122 for ⁶⁷Zn, in mb (Pyykkö, Mol. Phys. 116, 1328, 2018), the last good to 8%. The cores are frozen, so their polarisation is left out. The atoms described are any H, any hydroxyl's O, the nearest metal to any H on metal and, where electrons are trapped, the nearby metal or pair of metals whose spheres gain most s electrons in r²SCAN. Beside an H, those must also match the metals that hold the electrons in our DFT code. If that leaves no O or no metal, the most changed one is added, which is that within 4 Å whose 1s level the defect moves most, up or down. In, Ga and Zn count as bonded to O within 2.65, 2.35 and 2.5 Å, and to H within 2.45, 2.2 and 2.25, and H to O within 1.3.", "film's_making": "The film is modelled by 8 cubic, periodic and stoichiometric cells of 180 atoms, with no surface and no hydrogen of their own. A learned potential cooled each from a melt, at 10 K/ps from 1,900 to 700 K, at no pressure. r²SCAN relaxed the cells to zero pressure, though a cube keeps a shear stress of about 1 GPa, and aged them: it put a vacancy (neutral, and +2) or a proton at each O, or a hydride beside each metal atom, relaxed, undid that and relaxed again, and kept any form that was over 0.04 eV lower with no O–O or metal–metal bond. A wider search can still find lower ones. A sputtered or ALD film isn't made so, and its structure may differ.", "known_errors": "Against PySCF's r²SCAN with all electrons in 11 small molecules, the gradients at In, Ga and Zn were on average 10 to 12% too small with the usual potentials, and 2 to 4% with semicore ones, which free the next s and p shells. With either they were about 4% too small at O, and 3% too large at H. In four cells of amorphous InGaZnO₄, semicore potentials raised In's by 10%, Ga's by 9% and Zn's by 4%. No value here is corrected for that. In five defects' cells with the usual potentials, a cutoff of 600 eV or four k-points moved an element's in r²SCAN by under 1% on average. No larger cell was tried, and no second code has repeated a film.", "lab_check": "Against seven measured couplings of Zn, Ga and O in crystalline oxides and hydroxides, r²SCAN's median miss was 20%, which misses our bar of 15%, LAK's 20% and HSE06's 18%. r²SCAN's were 20 to 26% too small at three Ga, 43% at the one Zn, and up to 17% too large at three O. With semicore potentials, which we tried afterwards, its median miss was 18%. We found none at In or H, or in a film.", "series": "Quadrupole couplings: pairs of H in oxygen vacancies in amorphous Ga₂O₃", "cell": {"name": "cell 5, site 136", "atoms_with_no_defect": "Ga72 O108", "side_Å": 12.87, "film's_density_g/cm³": 5.26}, "charge": "0", "hydrogen_is": "two H on metals", "metals_about_the_vacant_site_in_the_perfect_film": "Ga3", "atoms_within_4_Å_of_the_defect_or_described_below,_by_their_numbers_in_this_cell,_xyz_in_Å": "the vacant site: 0.08 0.24 -0.07; H 179: 0.00 0.00 0.00; H 180: 0.72 0.68 2.59; Ga 15: 1.33 -0.03 3.83; Ga 36: 1.33 -0.85 -0.28; Ga 58: -1.80 -0.69 -0.46; O 103: 1.67 2.51 1.56; Ga 33: 2.94 1.19 1.82; O 156: -2.39 0.40 0.99; O 150: -0.85 -1.80 -1.73; O 161: 3.20 0.31 3.45; O 177: 0.62 -1.71 3.80; O 170: -0.87 2.80 0.06; O 172: 0.98 -2.63 0.07; O 100: 2.09 -0.56 -1.96; Ga 60: 0.94 3.01 -0.09; O 74: -0.03 1.92 -2.44; O 144: 2.86 -0.28 0.63; O 155: 1.07 0.63 5.51; O 149: -1.53 2.79 2.82; O 134: -2.02 -0.33 3.74; O 104: -2.39 -2.00 0.73; Ga 45: -2.15 2.15 1.26; O 84: -2.61 0.15 -1.92; O 122: 2.35 2.57 -1.21; Ga 16: -1.38 0.94 -3.13; Ga 26: 2.94 1.06 -2.09; Ga 35: -1.06 -1.79 4.56; Ga 46: 0.30 2.30 5.85; Ga 55: 0.01 -3.42 -1.36; Ga 12: -2.89 -1.00 2.28; O 73: 3.54 3.23 3.26", "nuclei": [{"nucleus": "²H of atom 179", "is": "an H on metal", "neighbours_(and_how_many_O_each_metal_has)": "Ga at 1.60 Å (3 O), Ga at 1.98 Å (4 O); nearest O at 2.62 and 2.64 Å", "C_Q_MHz": {"r²SCAN": 0.07, "LAK": 0.073, "HSE06": 0.071}, "η": {"r²SCAN": 0.3, "LAK": 0.29, "HSE06": 0.31}}, {"nucleus": "²H of atom 180", "is": "an H on metal", "neighbours_(and_how_many_O_each_metal_has)": "Ga at 1.55 Å (3 O); nearest O at 2.30 and 2.65 Å", "C_Q_MHz": {"r²SCAN": 0.074, "LAK": 0.077, "HSE06": 0.075}, "η": {"r²SCAN": 0.13, "LAK": 0.13, "HSE06": 0.13}}, {"nucleus": "¹⁷O of atom 74", "is": "the most changed O within 4 Å", "neighbours_(and_how_many_O_each_metal_has)": "Ga at 1.80 Å (4 O), Ga at 1.83 Å (4 O)", "from_the_defect_Å": 2.9, "in_the_perfect_film": "Ga at 1.83 Å (4 O), Ga at 1.87 Å (4 O), Ga at 2.16 Å (5 O)", "moved_from_there_Å": 0.07, "in_the_perfect_film_in_r²SCAN": {"C_Q_MHz": 6.08, "η": 0.21}, "C_Q_MHz": {"r²SCAN": 5.47, "LAK": 5.16, "HSE06": 5.65}, "η": {"r²SCAN": 0.77, "LAK": 0.79, "HSE06": 0.75}}, {"nucleus": "⁷¹Ga of atom 36", "is": "the nearest metal to an H on metal", "neighbours": "O at 1.85, 1.87 and 1.87 Å; H at 1.60 Å; nearest metal Ga at 3.08 Å", "from_the_defect_Å": 1.6, "in_the_perfect_film": "O at 1.83, 1.84, 1.86 and 1.88 Å; nearest metal Ga at 3.00 Å", "moved_from_there_Å": 0.14, "in_the_perfect_film_in_r²SCAN": {"C_Q_MHz": 11.8, "η": 0.26}, "C_Q_MHz": {"r²SCAN": 12.4, "LAK": 12.3, "HSE06": 12.7}, "η": {"r²SCAN": 0.97, "LAK": 0.97, "HSE06": 0.96}}, {"nucleus": "⁷¹Ga of atom 15", "is": "the nearest metal to an H on metal", "neighbours": "O at 1.82, 1.83 and 1.94 Å; H at 1.55 Å; nearest metal Ga at 2.84 Å", "from_the_defect_Å": 1.55, "in_the_perfect_film": "O at 1.76, 1.82, 1.86 and 2.14 Å; nearest metal Ga at 2.94 Å", "moved_from_there_Å": 0.71, "in_the_perfect_film_in_r²SCAN": {"C_Q_MHz": 39.5, "η": 0.65}, "C_Q_MHz": {"r²SCAN": 24.6, "LAK": 24.5, "HSE06": 25.2}, "η": {"r²SCAN": 0.98, "LAK": 0.97, "HSE06": 0.98}}], "other_atoms_within_4_Å": {"columns": "the atom (and its neighbours), its distance from the defect in Å, C_Q in MHz in the perfect film in r²SCAN, the same here in r²SCAN, LAK and HSE06, and η here in r²SCAN", "rows": ["Ga 58 (4 O and 1 H, was 5 O) 1.98 -8.1 31.7 31.9 32.8 0.33", "O 103 (Ga3) 2.30 5.69 5.51 5.27 5.63 0.46", "Ga 33 (4 O) 2.40 -16.1 -17.7 -17.9 -18.3 0.70", "O 156 (Ga3) 2.62 4.83 5.39 4.98 5.61 0.33", "O 150 (Ga3) 2.64 6.05 5.97 5.69 6.12 0.47", "O 161 (Ga3) 2.66 6.97 6.25 5.92 6.44 0.37", "O 177 (Ga3, was Ga2) 2.69 5.75 4.52 4.18 4.75 0.58", "O 170 (Ga3) 2.73 6.39 6.33 6.05 6.47 0.88", "O 172 (Ga3) 2.81 5.87 5.95 5.58 6.14 0.33", "O 100 (Ga3) 2.87 6.02 6.38 6.04 6.52 0.15", "Ga 60 (4 O, was 5 O) 2.89 -20.8 28.2 28.4 29.1 0.91", "O 144 (Ga3) 2.92 5.33 5.62 5.30 5.79 0.10", "O 155 (Ga3) 2.94 5.98 5.17 4.89 5.34 0.37", "O 149 (Ga3) 3.09 4.09 4.22 3.94 4.37 0.56", "O 134 (Ga3) 3.14 -5.70 -5.01 -4.76 -5.14 0.81", "O 104 (Ga3) 3.20 6.15 5.77 5.44 5.92 0.17", "Ga 45 (4 O) 3.22 -22.3 -22.7 -22.6 -23.4 0.12", "O 84 (Ga3) 3.24 5.53 5.54 5.23 5.68 0.13", "O 122 (Ga3) 3.44 6.26 5.93 5.63 6.09 0.48", "Ga 16 (4 O) 3.45 14.9 20.4 20.4 21.1 0.86", "Ga 26 (4 O) 3.59 10.1 -12.1 -12.2 -12.6 0.23", "Ga 35 (5 O) 3.62 -8.4 -8.9 -9.0 -9.3 0.84", "Ga 46 (4 O) 3.66 -24.6 -24.1 -24.1 -25.3 0.34", "Ga 55 (4 O) 3.68 -28.0 -25.6 -25.9 -26.6 0.07", "Ga 12 (5 O, was 4 O) 3.81 -24.8 -26.6 -26.7 -27.6 0.43", "O 73 (Ga3) 3.86 5.13 5.10 4.87 5.23 0.44"]}, "run_times": ["r²SCAN ground state, with core levels and field gradients, in VASP, 2 runs (180 to 181 atoms): 764 to 877 s each on 16 vCPUs (AMD EPYC).", "LAK ground state, with core levels and field gradients, in VASP (181 atoms): 612 s on 16 vCPUs (Intel Xeon).", "HSE06 ground state, with core levels and field gradients, in VASP (181 atoms): 4,592 s on 16 vCPUs (AMD EPYC)."]}